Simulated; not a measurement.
{"formula": "Pb3Zn3WO6(PO4)2", "space_group": "P321", "property": "piezoelectric response", "method": {"name": "r²SCAN, from the Berry phases and stresses of strained cells, the Born charges and the vibrations at Γ, at 0 K", "program": "dft", "known_error": "In our tests of r²SCAN on three crystals like wurtzite, d₃₃ was 2 to 20% from the measured one, and a soft crystal's coefficients, or those whose electrons' and atoms' parts largely cancel, can be much further off."}, "notes": ["The coefficients are the independent ones of one domain, in Voigt's notation, with x along a and y in the plane of a and b. e is for a held strain, and d for a free crystal. Both change sign in the inverted crystal.", "The values leave out spin–orbit coupling.", "The remaining notes are on the crystal's structure and ground state.", "In a wide-gap oxide of Ti, V, Nb, Ta, Mo or W, the gap in r²SCAN is typically 0 to 15% below the measured edge of absorption, by our tests.", "With spin–orbit coupling a gap in r²SCAN is usually too narrow, so it needn't be nearer the real one than the gap without."], "values": {"largest_longitudinal_e_C_per_m2": 0.6, "largest_longitudinal_d_pC_per_N": 9.3, "largest_shear_d_pC_per_N": 18.7, "size_of_hydrostatic_d_pC_per_N": 0.0, "largest_longitudinal_g_mV_m_per_N": 42.2, "largest_thickness_coupling_k2_percent": 1.4, "largest_shear_thickness_coupling_k2_percent": 5.1, "largest_clamped_film_e31f_C_per_m2": 0.89, "largest_harvesting_figure_GPa": 3.7, "e_C_per_m2": {"e11": 0.6, "e14": -0.05}, "d_pC_per_N": {"d11": 9.3, "d14": -1.7}, "elastic_constants_GPa": {"C11": 122, "C12": 57.9, "C13": 67.0, "C33": 143, "C44": 29.6, "C14": 0.0}}, "structure": {"cell": {"a": 8.413, "c": 5.159}, "sites": [["Pb", "3e", 0.4042, 0, 0], ["Zn", "3f", 0.7481, 0, 0.5], ["W", "1a", 0, 0, 0], ["P", "2d", "1/3", "2/3", 0.5523], ["O", "2d", "1/3", "2/3", 0.2574], ["O", "6g", 0.0901, 0.2145, 0.2143], ["O", "6g", 0.1963, 0.7207, 0.6683]], "relaxed_in": "r²SCAN", "starting_structure": "a measured one from the Crystallography Open Database"}, "ground_state": {"method": "r²SCAN", "program": "dft", "energy_above_hull_meV_per_atom": 0, "magnetic_order": "none"}, "notes_on_the_results": {"notes": ["The longitudinal e is largest in size along a, at +0.60 C/m². Of that, +0.16 comes from the electrons with the atoms held, and +0.44 from the atoms' shifts, to which the vibration at 136 cm⁻¹ (54% O and 37% Zn, by kinetic energy) gives +0.25.", "A plate's most nearly longitudinal thickness vibration has a coupling k² of up to 1.4%, with the plate's normal along a. Along it, the static permittivity with the cell held is 23.6, and the stiffness against stretching is 122 GPa. A shear thickness vibration's k² is up to 5.1%, with the normal along (x, y, z) = (0.00, −1.00, 0.05). Its motion is along (x, y, z) = (1.00, 0.00, 0.00), with an e of 0.60 C/m² in size and a stiffness at zero field of 32.2 GPa. The static permittivity along that normal is 23.6.", "In a film that its substrate holds in the plane, the transverse coefficient e₃₁,f, which is the charge on its faces for a stretch in the plane, is up to 0.89 C/m² in size, with the film's normal along a. With that normal, e₃₁,f is −0.89 C/m² for a stretch along (x, y, z) = (0.00, 1.00, 0.09), against −0.32 for one across that. Of the −0.89, −0.24 comes from the electrons with the atoms held, and −0.65 from the atoms' shifts, to which the vibration at 498 cm⁻¹ (82% O, by kinetic energy) gives −0.36. The harvesting figure e₃₁,f²/ε is up to 3.7 GPa, with the normal along a, where the film's relative permittivity is 24.0.", "In size, the largest longitudinal d is 9.3 pC/N, along a. The largest voltage coefficient g of a plate with electrodes on its faces, which is d over the free crystal's permittivity, both along its normal, is 42.2 mV m/N, along a. The largest shear coefficient of any cut is 18.7 pC/N in size, with the field along (x, y, z) = (0.00, −1.00, 0.04), and the shear in a plane that contains the field. The crystal isn't polar, so an equal pressure on all sides gives no polarisation."]}, "run_times": {"this_property": ["r²SCAN DFPT Γ-point phonons, permittivity and Born charges with their ground state (23 atoms, 36 k-points, further k-points of its own for the field's response): 60 s on 16 vCPUs (AMD EPYC).", "r²SCAN single point with Berry-phase polarisation, 5 runs (23 atoms, 45 k-points): 19 to 28 s each on 4 vCPUs (AMD EPYC), summing to 2.1 min.", "Together these used 24 vCPU-minutes."]}}